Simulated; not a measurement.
{"film": "amorphous In–Ga–Zn oxide (In:Ga:Zn = 1:3:6)", "defect": "one added H", "method": "Plane-wave PAW DFT in VASP 6.6.1, with the potentials In_d, Ga_d_GW, Zn, O and H, at 450 eV, in a periodic amorphous cell of about 72 metal atoms, made self-consistent at the one k-point (¼, ¼, ¼). Each run begins with a rough one in PBEsol, which in a charged cell gives a BRMIX warning, as it starts from neutral atoms. Every run is a single point at a structure that r²SCAN relaxed in our DFT code, in a cell that a learned potential had quenched. A defect's structure is a minimum from a search about one site. It needn't be the lowest there, nor its charge the stable one. The cell has one defect for about 100 O, and a uniform background cancels any charge. Its O are matched to the perfect film's by the least movement, which also names any vacant site, and a distance from the defect is from the nearest of that site and its H. r²SCAN and LAK are meta-GGAs, and HSE06 is a screened hybrid. A quadrupole coupling, as NMR sees it, is C_Q = eQV_zz/h, where V_zz is the largest principal value in size of the electric field gradient at the nucleus, with the atoms at rest and no spin. η is that tensor's asymmetry, from 0 to 1, and near 1 the sign of C_Q means little. Q is 2.85783 for ²H, −25.58 for ¹⁷O, 772 for ¹¹⁵In, 107 for ⁷¹Ga and 122 for ⁶⁷Zn, in mb (Pyykkö, Mol. Phys. 116, 1328, 2018), the last good to 8%. The cores are frozen, so their polarisation is left out. The atoms described are any H, any hydroxyl's O, the nearest metal to any H on metal and, where electrons are trapped, the nearby metal or pair of metals whose spheres gain most s electrons in r²SCAN. Beside an H, those must also match the metals that hold the electrons in our DFT code. If that leaves no O or no metal, the most changed one is added, which is that within 4 Å whose 1s level the defect moves most, up or down. In, Ga and Zn count as bonded to O within 2.65, 2.35 and 2.5 Å, and to H within 2.45, 2.2 and 2.25, and H to O within 1.3.", "film's_making": "The film is modelled by 8 cubic, periodic and stoichiometric cells of 154 atoms, with no surface and no hydrogen of their own. A learned potential cooled each from a melt, at 10 K/ps from 1,900 to 700 K, at no pressure. r²SCAN relaxed the cells to zero pressure, though a cube keeps a shear stress of about 1 GPa, and aged them: it put a vacancy (neutral, and +2) or a proton at each O, or a hydride beside each metal atom, relaxed, undid that and relaxed again, and kept any form that was over 0.04 eV lower with no O–O or metal–metal bond. A wider search can still find lower ones. A sputtered or ALD film isn't made so, and its structure may differ.", "known_errors": "Against PySCF's r²SCAN with all electrons in 11 small molecules, the gradients at In, Ga and Zn were on average 10 to 12% too small with the usual potentials, and 2 to 4% with semicore ones, which free the next s and p shells. With either they were about 4% too small at O, and 3% too large at H. In four cells of amorphous InGaZnO₄, semicore potentials raised In's by 10%, Ga's by 9% and Zn's by 4%. No value here is corrected for that. In five defects' cells with the usual potentials, a cutoff of 600 eV or four k-points moved an element's in r²SCAN by under 1% on average. No larger cell was tried, and no second code has repeated a film.", "lab_check": "Against seven measured couplings of Zn, Ga and O in crystalline oxides and hydroxides, r²SCAN's median miss was 20%, which misses our bar of 15%, LAK's 20% and HSE06's 18%. r²SCAN's were 20 to 26% too small at three Ga, 43% at the one Zn, and up to 17% too large at three O. With semicore potentials, which we tried afterwards, its median miss was 18%. We found none at In or H, or in a film.", "series": "Quadrupole couplings: added H atoms in amorphous In–Ga–Zn oxide (In:Ga:Zn = 1:3:6)", "cell": {"name": "cell 4, site 107", "atoms_with_no_defect": "In7 Ga21 Zn42 O84", "side_Å": 12.47, "film's_density_g/cm³": 5.44}, "charge": "−1", "hydrogen_is": "H on metal", "atoms_within_4_Å_of_the_defect_or_described_below,_by_their_numbers_in_this_cell,_xyz_in_Å": "H 154: 0.00 0.00 0.00; Zn 33: -1.49 -0.74 0.12; In 1: 0.77 1.49 0.90; O 84: 1.05 -1.23 -1.95; Zn 47: 0.30 -1.25 2.47; O 112: 0.03 0.71 2.71; Zn 39: 1.78 0.53 -2.18; O 146: 1.87 2.06 -0.86; O 132: -1.41 -1.94 1.73; O 98: -1.18 2.64 0.68; O 139: -2.74 0.37 1.16; O 94: 1.84 -1.86 1.53; O 107: -1.83 1.23 -2.13; O 77: -2.02 -1.89 -1.33; Zn 34: -2.56 1.78 -0.47; Ga 24: -0.57 -1.92 -2.48; O 72: 2.86 0.91 1.55; Zn 51: 2.42 -2.37 -1.28; Zn 50: -2.23 1.91 2.33; Zn 31: 3.57 1.31 -0.23; Zn 48: -0.59 2.26 -3.10; O 89: 1.08 3.38 1.75; Ga 19: 3.18 -0.78 2.25", "about_this_form": ["The perfect film here is a lower form of the cell, to which the search for this defect led.", "This form came from a search for H on metal, which usually isn't the lowest at this charge: in r²SCAN a hydroxyl beside a metal–metal bond is often lower."], "nuclei": [{"nucleus": "²H of atom 154", "is": "an H on metal", "neighbours_(and_how_many_O_each_metal_has)": "Zn at 1.67 Å (3 O), In at 1.91 Å (5 O); nearest O at 2.54 and 2.81 Å", "C_Q_MHz": {"r²SCAN": 0.065, "LAK": 0.067, "HSE06": 0.067}, "η": {"r²SCAN": 0.22, "LAK": 0.23, "HSE06": 0.21}}, {"nucleus": "¹⁷O of atom 112", "is": "the most changed O within 4 Å", "neighbours_(and_how_many_O_each_metal_has)": "Ga at 1.88 Å (5 O), Zn at 2.00 Å (4 O), In at 2.11 Å (5 O)", "from_the_defect_Å": 2.81, "in_the_perfect_film": "Ga at 1.92 Å (5 O), Zn at 1.98 Å (4 O), In at 2.05 Å (5 O), Zn at 2.46 Å (5 O)", "moved_from_there_Å": 0.25, "in_the_perfect_film_in_r²SCAN": {"C_Q_MHz": -5.05, "η": 0.69}, "C_Q_MHz": {"r²SCAN": 4.03, "LAK": 3.74, "HSE06": 4.2}, "η": {"r²SCAN": 0.96, "LAK": 1.0, "HSE06": 0.96}}, {"nucleus": "⁶⁷Zn of atom 33", "is": "the nearest metal to an H on metal", "neighbours": "O at 1.93, 1.97 and 2.00 Å; H at 1.67 Å; nearest metal Zn at 2.80 Å", "from_the_defect_Å": 1.67, "in_the_perfect_film": "O at 1.83, 1.86 and 1.98 Å; nearest metal Ga at 2.73 Å", "moved_from_there_Å": 0.56, "in_the_perfect_film_in_r²SCAN": {"C_Q_MHz": 50.4, "η": 0.74}, "C_Q_MHz": {"r²SCAN": 12.5, "LAK": 13.0, "HSE06": 13.1}, "η": {"r²SCAN": 1.0, "LAK": 0.93, "HSE06": 0.97}}], "other_atoms_within_4_Å": {"columns": "the atom (and its neighbours), its distance from the defect in Å, C_Q in MHz in the perfect film in r²SCAN, the same here in r²SCAN, LAK and HSE06, and η here in r²SCAN", "rows": ["In 1 (5 O and 1 H, was 5 O) 1.91 -207 182 182 189 0.29", "O 84 (GaZn2) 2.54 -3.54 4.69 4.42 4.81 0.73", "Zn 47 (4 O) 2.79 -17.4 -18.8 -19.0 -19.6 0.50", "Zn 39 (4 O) 2.86 19.5 25.5 25.9 25.8 0.07", "O 146 (In2Zn2) 2.91 2.85 2.34 2.26 2.44 0.78", "O 132 (Ga2Zn2) 2.96 2.48 2.78 2.64 2.88 0.20", "O 98 (InGaZn2) 2.97 -1.98 -2.16 -1.99 -2.27 0.14", "O 139 (GaZn3) 2.99 4.91 4.52 4.26 4.65 0.35", "O 94 (Ga2Zn) 3.03 3.80 3.96 3.63 4.12 0.72", "O 107 (Zn3) 3.06 3.96 4.65 4.28 4.80 0.42", "O 77 (Ga2Zn) 3.07 5.84 5.87 5.50 6.05 0.54", "Zn 34 (4 O) 3.15 28.8 27.2 27.7 27.6 0.30", "Ga 24 (4 O) 3.18 9.8 -9.0 -8.9 -9.3 0.83", "O 72 (InGaZn2, was InGaZn) 3.38 2.06 -2.04 -1.87 -2.15 0.96", "Zn 51 (4 O) 3.62 -22.9 -25.3 -25.5 -26.4 0.15", "Zn 50 (4 O, was 5 O) 3.75 -14.4 -16.9 -17.3 -17.4 0.62", "Zn 31 (4 O) 3.81 21.2 19.5 19.9 19.8 0.36", "Zn 48 (4 O) 3.88 -23.5 -24.9 -25.2 -26.3 0.81", "O 89 (InGaZn2) 3.96 -1.52 -1.68 -1.57 -1.78 0.33", "Ga 19 (4 O) 3.97 -9.2 -8.4 -8.5 -8.9 0.10"]}, "run_times": ["r²SCAN ground state, with core levels and field gradients, in VASP, 2 runs (154 to 155 atoms): 432 to 485 s each on 16 vCPUs (AMD EPYC, Intel Xeon).", "LAK ground state, with core levels and field gradients, in VASP (155 atoms): 650 s on 16 vCPUs (AMD EPYC).", "HSE06 ground state, with core levels and field gradients, in VASP (155 atoms): 2,200 s on 16 vCPUs (Intel Xeon)."]}